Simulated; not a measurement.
{"formula": "Ag2AlGeTe4", "space_group": "Pmn2_1", "property": "orbital make-up of the electronic states", "method": {"name": "r²SCAN+rVV10, with Löwdin's projections of the states", "program": "our DFT code", "known_error": "In our tests on 61 crystals, our DFT code and VASP agreed within 0.05 eV on a centre and 1 point on a share nine times in ten, but another choice of orbitals often changes a share by 10 to 60% of itself, and typically moves a centre by 0.1 eV, or by 0.3 for an early metal's d and 0.7 for a metal's p."}, "notes": ["Our DFT code projects the states on free atoms' orbitals, made orthogonal by Löwdin's method, and our own script averages over energy, so counts and shares are approximate.", "A shell's centre is the mean energy of the middle 80% of its filled states, over all its element's atoms, and its marks are the means around their 10% and 90% points. Its count includes its share of the bonds, so a formally empty shell has one too.", "Energies are from the Fermi level, and states are counted down to −12 eV, or −17 for Al 3p, Ge 4s, Ge 4p, Te 5s and Te 5p. A shell may have gaps between its marks, so its centre is a mean and needn't be a level. Weight in a distant band can pull a mark far out, and the centre too.", "Densities of states are of both spins, and are converged to about 5%, except beside narrow peaks and in dips. Those at the Fermi level are averaged over about 0.1 eV, so beside a steep edge they take in its tail.", "The rest of the states lies in shells that aren't named, such as most elements' outer s, or in no orbital, as between the atoms. Most metals' empty p shells aren't projected on, so their neighbours' counts and shares take in part of that weight.", "These states are calculated without spin–orbit coupling, which would split Te 5p."], "values": {"filled_shells": {"Ag 4d": {"electrons_per_atom": 9.9, "centre_eV": -4.33, "lower_mark_eV": -5.0, "upper_mark_eV": -2.6}, "Al 3p": {"electrons_per_atom": 1.9, "centre_eV": null, "lower_mark_eV": null, "upper_mark_eV": -1.7}, "Ge 4s": {"electrons_per_atom": 1.7, "centre_eV": -8.48, "lower_mark_eV": -12.6, "upper_mark_eV": -1.8}, "Ge 4p": {"electrons_per_atom": 2.2, "centre_eV": null, "lower_mark_eV": null, "upper_mark_eV": -2.0}, "Te 5s": {"electrons_per_atom": 1.7, "centre_eV": -11.76, "lower_mark_eV": -12.6, "upper_mark_eV": -7.6}, "Te 5p": {"electrons_per_atom": 4.4, "centre_eV": -3.15, "lower_mark_eV": -5.6, "upper_mark_eV": -1.0}}, "states_at_the_fermi_level_per_eV_per_atom": 0.21, "mean_states_per_eV_per_atom_in_ranges_from_the_fermi_level": {"−1.5 to 0 eV": 0.44, "−0.3 to 0 eV": 0.24, "0 to 0.3 eV": 0.26, "0 to 1.5 eV": 0.12}, "shares_at_the_fermi_level_percent": {"Te 5p": 61, "Ge 4s": 18, "Al 3p": 6, "Ag 4d": 4, "Ge 4p": 4, "Te 5s": 3, "the rest": 4}, "states_at_the_fermi_level_per_eV_per_atom_of_its_element": {"Ag 4d": 0.034, "Al 3p": 0.096, "Ge 4s": 0.3, "Ge 4p": 0.064, "Te 5s": 0.013, "Te 5p": 0.25}}, "structure": {"cell": {"a": 8.956, "b": 7.656, "c": 7.248}, "sites": [["Ag", "4b", 0.2498, 0.185, 0], ["Al", "2a", 0, 0.6585, 0.0132], ["Ge", "2a", 0, 0.3278, 0.523], ["Te", "2a", 0, 0.3431, 0.1469], ["Te", "2a", 0, 0.6584, 0.6498], ["Te", "4b", 0.2337, 0.8368, 0.123]], "relaxed_in": "r²SCAN+rVV10", "starting_structure": "a calculated one from the Alexandria database"}, "ground_state": {"method": "r²SCAN+rVV10", "program": "our DFT code", "energy_above_hull_meV_per_atom": 71, "magnetic_order": "none"}, "notes_on_the_results": {"notes": ["Part of Al 3p lies far down, among the s bands, which pull its lower mark down to −11.9 eV, and can pull its centre too, which comes out at −5.49 eV, so neither is given as a value.", "Part of Ge 4p lies far down, among the s bands, which pull its lower mark down to −10.8 eV, and can pull its centre too, which comes out at −4.36 eV, so neither is given as a value.", "Within 1.5 eV of the Fermi level the density of states, per eV and atom and averaged over about 0.1 eV, is highest (0.91) at −1.20 eV. It stays above half of that from −2.88 to −0.88 eV, which reaches beyond those 1.5 eV. Unaveraged, it is under 0.002, as in a gap or a very light band, from about +0.59 to +1.04 eV."]}, "run_times": {"this_property": ["Our DFT code, r²SCAN+rVV10 single point with density of states (16 atoms, 100 k-points, 648-point k-mesh for the density of states): 2.2 min on 16 vCPUs (AMD EPYC)."]}}